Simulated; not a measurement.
{"formula": "KRuBr6", "space_group": "F-43m", "property": "electric field gradients and quadrupole couplings", "method": {"name": "r²SCAN+rVV10", "program": "dft", "known_error": "In our tests on 74 crystals, none a known magnet or with a U, 83 quadrupole couplings lay typically 10% from the measured ones, but small ones can be far off, and in four salts with nearly degenerate d orbitals Fe's Mössbauer splittings were mostly 1.6 to 3 times too large."}, "notes": ["The gradients are for atoms at rest. Vzz is the tensor's principal value of largest size. A coupling is the size of eQVzz/h, for the isotope's tabulated quadrupole moment Q (Stone, IAEA, INDC(NDS)-0833, 2021).", "The gradients are those of the magnetic state, whose order, uneven filling of the orbitals or slight distortion can give a site a gradient or an asymmetry that the structure's symmetry forbids. Where it makes a site's atoms differ, the largest is given. An NQR line leaves out the hyperfine field of that order, which would split it.", "The remaining notes are on the crystal's structure and ground state.", "Without a U, the gap in r²SCAN+rVV10 of a compound with moments on an open d shell can be several times too narrow.", "r²SCAN+rVV10 can choose the wrong magnetic order, or give one to a crystal that really has none."], "caution": "The crystal's structure or ground state is in some doubt; see the notes after the results.", "values": {"sites": {"K": {"Vzz_1e21_V_per_m2": 0.008, "asymmetry": 0.0, "isotope": "39K", "quadrupole_coupling_size_MHz": 0.012, "highest_NQR_line_MHz": 0.006}, "Ru": {"Vzz_1e21_V_per_m2": 0.014, "asymmetry": 0.0, "isotope": "101Ru", "quadrupole_coupling_size_MHz": 0.15, "highest_NQR_line_MHz": 0.045}, "Br": {"Vzz_1e21_V_per_m2": 40.2, "asymmetry": 0.11, "Vzz_axis": "along ⟨100⟩ (towards a neighbouring Ru)", "isotope": "79Br", "quadrupole_coupling_size_MHz": 300, "highest_NQR_line_MHz": 150}}}, "structure": {"cell": {"a": 10.148}, "sites": [["K", "4a", 0, 0, 0], ["Ru", "4c", 0.25, 0.25, 0.25], ["Br", "24g", 0.007, 0.25, 0.25]], "relaxed_in": "r²SCAN+rVV10", "starting_structure": "a calculated one, made by putting other elements into a structure from the Materials Project or the Crystallography Open Database and relaxing it with the learned potential PET-OMat"}, "ground_state": {"method": "r²SCAN+rVV10", "program": "dft", "energy_above_hull_meV_per_atom": 49, "magnetic_order": "antiferromagnetic"}, "notes_on_the_results": {"notes": ["Among the atoms of Br, Vzz lies along 3 different directions.", "By Löwdin's projections, Br's p orbital along the axis of Vzz holds 1.54 electrons, and the two across it 1.88 each on average. These counts move charge from anions to cations, so they compare only between sites with like neighbours, and to about 0.03 electron. In our tests such counts followed large changes of a gradient, but not always those of about 10%.", "The remaining notes are on the crystal's structure and ground state.", "The ground state leaves out spin–orbit coupling, which is strong on Ru, and can change or remove the moments, and with them the order and any gap."]}, "run_times": {"this_property": ["r²SCAN+rVV10 single point with electric field gradients, 2 runs (16 atoms, spin-polarised): 33 s (245 k-points) and 37 s (392 k-points) on 16 vCPUs (Intel Xeon).", "r²SCAN+rVV10 single point (16 atoms, 245 k-points, spin-polarised): 31 s on 16 vCPUs (Intel Xeon).", "Together these used 27 vCPU-minutes."]}}